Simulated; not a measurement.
{"formula": "Hf2GaN", "space_group": "R-3m", "property": "orbital make-up of the electronic states", "method": {"name": "r²SCAN, with Löwdin's projections of the states", "program": "our DFT code", "known_error": "In our tests on 61 crystals, our DFT code and VASP agreed within 0.05 eV on a centre and 1 point on a share nine times in ten, but another choice of orbitals often changes a share by 10 to 60% of itself, and typically moves a centre by 0.1 eV, or by 0.3 for an early metal's d and 0.7 for a metal's p."}, "notes": ["Our DFT code projects the states on free atoms' orbitals, made orthogonal by Löwdin's method, and our own script averages over energy, so counts and shares are approximate.", "A shell's centre is the mean energy of the middle 80% of its filled states, over all its element's atoms, and its marks are the means around their 10% and 90% points. Its count includes its share of the bonds, so a formally empty shell has one too.", "What a shell has below the lowest energy that is counted, as in the 2s bands of N, O and F, is left out, so its count can be short.", "Energies are from the Fermi level, and states are counted down to −12 eV, or −17 for Ga 4s. A shell may have gaps between its marks, so its centre is a mean and needn't be a level. Weight in a distant band can pull a mark far out, and the centre too.", "Densities of states are of both spins, and are converged to about 5%, except beside narrow peaks and in dips. Those at the Fermi level are averaged over about 0.1 eV, so beside a steep edge they take in its tail.", "The rest of the states lies in shells that aren't named, such as most elements' outer s, or in no orbital, as between the atoms. Most metals' empty p shells aren't projected on, so their neighbours' counts and shares take in part of that weight.", "These states are calculated without spin–orbit coupling, which would split Hf 5d."], "caution": "The crystal's structure or ground state is in some doubt; see the notes after the results.", "structure": {"cell": {"a": 3.202, "c": 20.767}, "sites": [["Hf", "6c", 0, 0, 0.2276], ["Ga", "3a", 0, 0, 0], ["N", "3b", 0, 0, 0.5]], "relaxed_in": "r²SCAN", "starting_structure": "a calculated one from the Alexandria database"}, "values": {"filled_shells": {"Hf 5d": {"electrons_per_atom": 2.8, "centre_eV": -3.45, "lower_mark_eV": -7.0, "upper_mark_eV": -0.7}, "Ga 4s": {"electrons_per_atom": 1.1, "centre_eV": -6.85, "lower_mark_eV": -9.3, "upper_mark_eV": -4.0}, "Ga 4p": {"electrons_per_atom": 2.2, "centre_eV": -3.16, "lower_mark_eV": -7.4, "upper_mark_eV": -1.3}, "N 2p": {"electrons_per_atom": 4.0, "centre_eV": -6.07, "lower_mark_eV": -7.4, "upper_mark_eV": -4.6}}, "states_at_the_fermi_level_per_eV_per_atom": 0.32, "mean_states_per_eV_per_atom_in_ranges_from_the_fermi_level": {"−1.5 to 0 eV": 0.28, "−0.3 to 0 eV": 0.28, "0 to 0.3 eV": 0.41, "0 to 1.5 eV": 0.49}, "shares_at_the_fermi_level_percent": {"Hf 5d": 76, "Ga 4p": 13, "N 2p": 5, "Ga 4s": 2, "the rest": 4}, "states_at_the_fermi_level_per_eV_per_atom_of_its_element": {"Hf 5d": 0.49, "Ga 4s": 0.021, "Ga 4p": 0.17, "N 2p": 0.067}}, "ground_state": {"method": "r²SCAN", "program": "our DFT code", "energy_above_hull_meV_per_atom": 98, "magnetic_order": "none"}, "notes_on_the_results": {"notes": ["Within 1.5 eV of the Fermi level the density of states, per eV and atom and averaged over about 0.1 eV, is highest (0.79) at the upper end of that range. Within 1.5 eV of the Fermi level it is lowest (0.19) at −0.70 eV.", "The remaining notes are on the crystal's structure and ground state.", "Another structure of this formula, one built by analogy with a form of Ti₂GaN, in space group P6_3/mmc, lies 53 meV per atom below the crystal."]}, "run_times": {"this_property": ["Our DFT code, r²SCAN single point with density of states (4 atoms, 13×13×13 k-mesh, 24×24×24 k-mesh for the density of states): 20 s on 16 vCPUs (AMD EPYC)."]}}